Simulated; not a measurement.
{"material": "amorphous SiO₂/largely crystalline HfO₂ with an oxide layer of 50% Tc and 50% Yb", "family": "dipole layers between amorphous silica and largely crystalline hafnia", "design": {"dopant": "Tc", "codopant": "Yb", "share": 50}, "added_cations_1e14_per_cm2": {"Tc": 3.63, "Yb": 3.63}, "method": "Learned potentials made this structure. NEP89 quenched the two films, and PET-MAD relaxed them, and then, with every mass set to 25 u, melted the middle of the stack at 5000 K, held it at 3200 K for 4.5 ps, cooled it to 1400 K in 9 ps and then to 100 K, and relaxed it. r²SCAN in VASP at 420 eV (PAW, Γ point, dipole correction) then relaxed it for up to 12 steps, towards 0.12 eV/Å. Atoms tagged 0 stayed where the potentials put them, and those tagged 2 moved as one body. A threshold shift is the vacuum step of a blank, which is the same stack with a layer of HfO₂, less this stack's. The learned potential is poor for open 4f shells, so it melted Lu in place of Yb, and only the DFT relaxation tells the two apart. There Yb is trivalent, with its 4f electrons held in the core, so their levels are left out of the gap. In trials with Tc alone, no chain of bonds joined the silica to the hafnia in 8 of 11 cells. The shift of such a cell is that of two separate faces with the oxide between them, and not of a bonded gate stack. Our DFT code has no PAW file of Eu, Gd or Yb with 4f in the core, so VASP calculated these cells. The undoped ones are our DFT code's.", "check_against_measurements": "This method missed its check: for six elements, differences between mean shifts were 0.32 V off, where 0.25 was allowed and predicting no change gives 0.44. That supports a large change's direction, and not its size. The other quantities are unchecked. No measured shift was compared for Tc. No measured shift was compared for Yb.", "limits": "There is no silicon channel, gate metal or fixed charge, and the layer was put at the interface by hand. The potentials have no explicit long-range electrostatics. PET-MAD's energies favour large dipoles more than r²SCAN's do, so it probably exaggerates differences between layers. The slab's free faces can set its gap. The melt's height is fixed by an assumed volume for each oxide, which the added thickness mostly repeats.", "note": "This is one small glass. Its step scatters from glass to glass by 0.6 to 1.2 V, depending on the layer, so only the mean of many is a prediction. A state's shares are of its weight inside VASP's PAW spheres, and another division would give other shares.", "zero_of_the_shifts": "The blank only adds HfO₂ to HfO₂, which should shift nothing, yet its vacuum step lies 0.26 ± 0.05 V from that of the stack with no layer, for an unknown cause. So the zero of these shifts is unsure by about that much, and those from the blank were mostly more negative than the measured ones.", "r2SCAN": {"vacuum_step_hafnia_less_silica_eV": -2.026, "slab_gap_eV": 1.455, "highest_filled_state_shares": {"O": 0.97, "Si": 0.01, "Hf": 0.0, "Yb": 0.01, "Tc": 0.0}, "lowest_empty_state_shares": {"O": 0.33, "Si": 0.0, "Hf": 0.05, "Yb": 0.0, "Tc": 0.61}, "threshold_shift_V": 0.736, "largest_force_left_eV_per_angstrom": 0.704, "dopants": {"Tc": {"effective_coordination_number": 4.09, "oxygen_bond_angstrom": 1.723, "share_of_its_oxygens_on_Si": 0.0, "share_of_its_oxygens_on_Hf": 0.41}, "Yb": {"effective_coordination_number": 5.44, "oxygen_bond_angstrom": 2.224, "share_of_its_oxygens_on_Si": 0.4, "share_of_its_oxygens_on_Hf": 0.5}}, "Si_O_Si_bridges": 45, "oxygens_on_one_Si": 6, "O_O_bonds": 0}, "structure_from_the_learned_potentials": {"cell_angstrom": [10.5, 10.5, 30.0], "elements": "O O O Si O Si Si Si Si O O O Si O O Si O O Si O Si O O Si O Si O Si O Si O O O O O Si O O Si O Si O O O O O O Si O O O O O O O Si O Si Si Si Si O Si O O O O O Si O O O O Hf O Hf Hf O O O O O O O O O Hf Hf O O O Hf O Hf O O O O Hf O Hf O O O Hf O Hf Hf O O O O Hf Hf Hf O Hf Hf O Hf O O O Hf Hf Hf O O O Hf O Hf O O O O O O O O Hf O O O Yb O O O O Tc O O O O O O O Yb O Yb O Tc Yb O O Tc O O Tc O O O", "tags": "1010011110010111110000110000100011111101010100100001000111101011010101002212212212222111212111222221221121112122122111121111221212211121211112221111111111111111111111111111", "positions_angstrom": [[6.862, 6.48, 19.324], [8.64, 5.703, 7.298], [1.813, 9.734, 8.917], [5.654, 4.928, 6.488], [6.681, 10.021, 8.598], [5.443, 0.534, 8.631], [0.582, 2.58, 10.431], [0.994, 1.031, 12.836], [1.791, 4.921, 8.987], [6.353, 4.644, 7.935], [8.553, 8.902, 7.18], [9.633, 1.863, 10.327], [1.719, 0.686, 8.279], [7.145, 10.396, 14.278], [7.514, 6.038, 11.545], [7.031, 10.132, 12.666], [4.278, 9.86, 8.536], [1.39, 4.463, 16.463], [2.967, 1.622, 5.71], [2.766, 3.223, 5.399], [8.082, 9.222, 8.677], [2.188, 3.916, 7.768], [7.526, 7.923, 9.64], [9.549, 0.302, 10.855], [8.873, 7.211, 5.151], [7.969, 4.474, 8.145], [9.904, 9.843, 5.139], [2.728, 4.519, 6.352], [9.437, 4.323, 12.107], [0.227, 0.651, 5.68], [0.451, 7.987, 6.52], [4.494, 1.259, 5.216], [6.868, 3.3, 11.481], [9.276, 9.902, 9.539], [8.371, 4.446, 9.671], [3.083, 8.755, 8.818], [1.57, 1.76, 9.467], [5.205, 6.757, 10.871], [8.563, 2.838, 5.757], [0.47, 0.037, 11.63], [8.208, 5.837, 5.727], [5.355, 1.538, 9.912], [2.876, 1.287, 7.304], [4.32, 2.739, 12.092], [8.455, 3.114, 7.371], [5.592, 3.574, 5.623], [1.028, 2.521, 12.012], [9.53, 8.482, 5.966], [0.432, 0.506, 7.295], [6.58, 5.996, 5.68], [1.726, 0.815, 5.018], [8.403, 0.118, 11.948], [4.114, 5.325, 6.614], [0.811, 6.047, 8.307], [7.326, 1.817, 5.342], [6.734, 7.361, 11.002], [4.464, 9.287, 15.442], [3.47, 2.322, 13.419], [3.574, 6.543, 10.786], [1.43, 6.865, 7.055], [5.695, 2.145, 11.4], [1.761, 5.754, 5.904], [8.073, 4.506, 11.292], [0.897, 4.158, 10.133], [8.563, 4.352, 5.071], [3.18, 5.479, 9.578], [5.712, 1.647, 7.455], [3.162, 8.03, 10.241], [5.797, 2.002, 5.884], [6.699, 8.625, 12.098], [2.737, 7.598, 7.685], [9.898, 2.016, 5.376], [8.233, 2.994, 23.169], [9.707, 9.993, 24.554], [4.433, 2.065, 14.71], [9.709, 2.993, 24.554], [1.87, 8.242, 23.45], [1.502, 9.994, 19.203], [0.503, 4.741, 24.921], [2.983, 6.492, 23.166], [4.622, 1.526, 20.351], [5.704, 6.494, 22.972], [8.562, 1.244, 24.982], [3.311, 4.743, 24.98], [8.231, 6.496, 23.17], [9.663, 1.544, 17.271], [5.972, 2.911, 20.826], [8.283, 0.986, 18.685], [0.502, 8.243, 24.924], [7.305, 0.696, 16.942], [5.703, 9.993, 22.973], [0.19, 10.108, 20.728], [9.339, 9.746, 19.115], [5.624, 6.3, 20.862], [0.456, 2.992, 22.966], [5.751, 1.242, 24.929], [2.985, 2.993, 23.165], [8.562, 8.245, 24.982], [4.457, 2.992, 24.556], [5.168, 4.423, 15.685], [7.12, 1.244, 23.458], [3.31, 1.244, 24.979], [7.248, 2.755, 15.112], [6.609, 8.231, 21.271], [7.122, 4.744, 23.456], [1.502, 6.431, 19.294], [0.192, 6.461, 20.837], [5.616, 10.195, 20.814], [0.454, 9.992, 22.967], [4.59, 4.447, 20.604], [0.454, 6.493, 22.967], [8.563, 4.746, 24.981], [2.581, 8.262, 19.465], [7.118, 8.244, 23.459], [1.872, 4.741, 23.45], [6.942, 1.2, 21.405], [0.498, 2.952, 20.855], [2.903, 4.913, 19.541], [9.312, 6.613, 19.296], [4.454, 9.992, 24.557], [2.959, 7.923, 17.448], [7.552, 4.703, 17.233], [1.656, 4.818, 21.345], [8.127, 8.24, 19.749], [1.871, 1.243, 23.45], [9.707, 6.493, 24.553], [4.038, 9.597, 19.769], [5.751, 4.742, 24.926], [1.572, 8.243, 21.254], [4.454, 6.492, 24.556], [5.706, 2.992, 22.972], [3.328, 3.219, 16.236], [7.363, 2.885, 19.313], [9.664, 4.582, 20.783], [3.309, 8.243, 24.978], [3.609, 4.426, 17.784], [0.502, 1.244, 24.921], [7.036, 4.754, 21.256], [2.584, 0.952, 13.184], [1.566, 1.183, 21.344], [8.219, 4.864, 19.349], [2.982, 9.993, 23.166], [8.231, 9.994, 23.169], [5.75, 8.243, 24.931], [5.545, 0.619, 15.799], [5.517, 7.109, 16.737], [2.528, 3.513, 14.072], [0.311, 6.182, 14.107], [3.946, 6.814, 19.994], [0.212, 3.232, 16.861], [1.627, 2.069, 16.86], [9.726, 1.471, 20.292], [9.504, 8.292, 21.193], [9.939, 3.924, 18.281], [1.934, 3.056, 19.45], [4.129, 1.621, 17.249], [6.884, 9.96, 19.324], [2.958, 1.147, 19.041], [1.454, 8.518, 15.24], [1.089, 4.756, 12.717], [7.449, 5.516, 14.571], [4.079, 7.721, 16.11], [8.794, 1.049, 15.265], [9.89, 7.235, 16.567], [5.951, 0.772, 12.239], [0.006, 7.65, 15.043], [3.524, 6.632, 14.964], [0.006, 1.021, 14.067], [6.888, 4.378, 15.654], [9.386, 8.696, 14.298], [9.777, 3.33, 15.432], [2.662, 6.008, 11.996]]}, "structure_after_r2SCAN": {"cell_angstrom": [10.5, 10.5, 30.0], "elements": "O O O Si O Si Si Si Si O O O Si O O Si O O Si O Si O O Si O Si O Si O Si O O O O O Si O O Si O Si O O O O O O Si O O O O O O O Si O Si Si Si Si O Si O O O O O Si O O O O Hf O Hf Hf O O O O O O O O O Hf Hf O O O Hf O Hf O O O O Hf O Hf O O O Hf O Hf Hf O O O O Hf Hf Hf O Hf Hf O Hf O O O Hf Hf Hf O O O Hf O Hf O O O O O O O O Hf O O O Yb O O O O Tc O O O O O O O Yb O Yb O Tc Yb O O Tc O O Tc O O O", "tags": "1010011110010111110000110000100011111101010100100001000111101011010101002212212212222111212111222221221121112122122111121111221212211121211112221111111111111111111111111111", "positions_angstrom": [[7.205, 5.852, 19.087], [8.64, 5.703, 7.298], [1.834, 9.738, 8.93], [5.654, 4.928, 6.488], [6.681, 10.021, 8.598], [5.454, 0.537, 8.624], [0.581, 2.583, 10.433], [1.195, 0.913, 12.682], [1.794, 4.92, 8.978], [6.353, 4.644, 7.935], [8.553, 8.902, 7.18], [9.639, 1.836, 10.393], [1.719, 0.686, 8.279], [7.27, 10.022, 14.168], [7.582, 6.016, 11.526], [7.149, 9.995, 12.557], [4.283, 9.87, 8.558], [1.575, 3.903, 16.436], [2.967, 1.622, 5.71], [2.766, 3.223, 5.399], [8.082, 9.222, 8.677], [2.188, 3.916, 7.768], [7.56, 7.878, 9.572], [9.645, 0.241, 10.821], [8.873, 7.211, 5.151], [7.969, 4.474, 8.145], [9.904, 9.843, 5.139], [2.728, 4.519, 6.352], [9.571, 4.341, 12.063], [0.227, 0.651, 5.68], [0.451, 7.987, 6.52], [4.494, 1.259, 5.216], [7.037, 3.278, 11.466], [9.287, 9.906, 9.502], [8.445, 4.448, 9.649], [3.097, 8.749, 8.82], [1.546, 1.773, 9.445], [5.253, 6.668, 10.782], [8.563, 2.838, 5.757], [0.62, -0.023, 11.464], [8.208, 5.837, 5.727], [5.445, 1.535, 9.908], [2.876, 1.287, 7.304], [4.532, 2.719, 12.072], [8.455, 3.114, 7.371], [5.592, 3.574, 5.623], [1.101, 2.466, 11.993], [9.53, 8.482, 5.966], [0.432, 0.506, 7.295], [6.58, 5.996, 5.68], [1.726, 0.815, 5.018], [8.614, -0.105, 11.99], [4.114, 5.325, 6.614], [0.811, 6.047, 8.307], [7.326, 1.817, 5.342], [6.77, 7.286, 10.908], [4.864, 8.97, 15.431], [3.66, 2.163, 13.309], [3.62, 6.505, 10.749], [1.43, 6.865, 7.055], [5.881, 2.125, 11.36], [1.761, 5.754, 5.904], [8.184, 4.507, 11.269], [0.937, 4.155, 10.15], [8.563, 4.352, 5.071], [3.194, 5.466, 9.546], [5.712, 1.647, 7.455], [3.198, 8.002, 10.236], [5.797, 2.002, 5.884], [6.688, 8.566, 11.955], [2.737, 7.598, 7.685], [9.898, 2.016, 5.376], [8.583, 2.349, 22.873], [10.056, 9.348, 24.257], [4.58, 1.727, 14.581], [10.058, 2.348, 24.257], [2.219, 7.598, 23.154], [1.85, 9.334, 18.914], [0.852, 4.096, 24.625], [3.332, 5.848, 22.87], [4.973, 0.862, 20.131], [6.053, 5.85, 22.676], [8.911, 0.599, 24.686], [3.66, 4.098, 24.684], [8.581, 5.851, 22.873], [10.03, 0.883, 17.097], [6.301, 2.264, 20.556], [8.604, 0.351, 18.524], [0.852, 7.599, 24.628], [7.616, 0.171, 16.822], [6.052, 9.348, 22.676], [0.559, 9.457, 20.448], [9.68, 9.116, 18.892], [5.962, 5.664, 20.592], [0.806, 2.347, 22.669], [6.1, 0.598, 24.632], [3.334, 2.348, 22.869], [8.912, 7.6, 24.686], [4.806, 2.347, 24.26], [5.53, 3.984, 15.524], [7.469, 0.599, 23.161], [3.659, 0.599, 24.683], [7.442, 2.142, 15.049], [6.97, 7.588, 21.012], [7.471, 4.099, 23.159], [1.852, 5.813, 19.045], [0.536, 5.837, 20.565], [5.96, 9.542, 20.544], [0.803, 9.347, 22.67], [4.964, 3.813, 20.3], [0.804, 5.849, 22.671], [8.912, 4.101, 24.685], [2.932, 7.619, 19.164], [7.467, 7.6, 23.163], [2.221, 4.097, 23.154], [7.299, 0.55, 21.113], [0.82, 2.348, 20.546], [3.255, 4.321, 19.321], [9.652, 5.959, 19.048], [4.803, 9.348, 24.26], [3.498, 7.234, 17.189], [7.904, 4.135, 17.082], [2.001, 4.18, 21.076], [8.481, 7.593, 19.502], [2.22, 0.599, 23.153], [10.057, 5.849, 24.257], [4.378, 8.958, 19.51], [6.101, 4.098, 24.63], [1.931, 7.628, 20.97], [4.804, 5.847, 24.26], [6.055, 2.347, 22.675], [3.509, 2.776, 16.119], [7.7, 2.258, 19.09], [10.001, 3.986, 20.615], [3.659, 7.598, 24.682], [3.933, 4.044, 17.542], [0.851, 0.599, 24.625], [7.369, 4.109, 21.003], [2.799, 0.835, 12.882], [1.936, 0.557, 21.03], [8.551, 4.228, 19.17], [3.331, 9.349, 22.87], [8.58, 9.349, 22.873], [6.099, 7.598, 24.635], [5.854, 0.376, 15.688], [6.153, 6.752, 16.424], [2.722, 3.301, 14.038], [0.515, 6.132, 14.158], [4.26, 6.203, 19.828], [0.447, 2.6, 16.734], [1.901, 1.499, 16.527], [10.081, 0.822, 20.079], [9.866, 7.644, 20.93], [10.254, 3.155, 18.273], [2.301, 2.457, 19.181], [4.406, 1.222, 17.137], [7.235, 9.297, 19.077], [3.287, 0.516, 18.88], [2.05, 8.313, 14.985], [1.198, 4.672, 12.685], [7.863, 4.85, 14.376], [4.669, 7.311, 15.879], [9.115, 0.308, 15.123], [10.942, 7.072, 16.765], [6.214, 0.758, 12.181], [0.57, 7.548, 15.179], [4.2, 6.36, 14.589], [0.305, 0.761, 13.967], [7.223, 3.812, 15.51], [9.808, 8.709, 14.89], [9.905, 2.867, 15.426], [2.726, 5.953, 11.976]]}, "run_times": ["melt and quench of 2 cells with the learned potential PET-MAD, 64 runs (172 atoms): 3,918 to 6,129 s each on 4 vCPUs (AMD EPYC).", "r²SCAN relaxation in VASP, 125 runs (172 atoms): 1,512 to 23,569 s each on 16 vCPUs (AMD EPYC, Intel Xeon).", "HSE06 single point in VASP, 4 runs (172 atoms): 1,584 to 2,868 s each on 16 vCPUs (AMD EPYC).", "r²SCAN relaxation in VASP, with no result as it passed its time limit, 2 runs: 24,004 s each on 16 vCPUs (AMD EPYC)."]}